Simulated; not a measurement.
{"material": "amorphous Hf₈₁Si₁₉ oxynitride with 28% N", "family": "amorphous high-κ oxides", "design": {"base": "Hf", "second": "Si", "second_percent": 19, "third": null, "third_percent": 0, "fourth": null, "fourth_percent": 0, "nitrogen": 28}, "nominal_atomic_percent": {"Hf": 29.41, "N": 17.83, "O": 45.86, "Si": 6.9}, "method": "One cell of this glass, which learned potentials quenched from the melt and DFT then relaxed. One cell's values scatter about the glass's. Springs kept the hot anions from pairing. So fast a quench leaves more disorder than a real glass has, and the composition may really crystallise or unmix. VASP then calculated the cells in r²SCAN+rVV10 at one k-point, without spin. A cell counts as relaxed if no force is over 0.15 eV/Å. A learned potential proposes how the ions follow a strain or a field, and directions in which it slides are pinned. That can leave one cell's modulus a fifth too high. The moduli are Voigt's averages, an upper bound. Neighbours are counted within 1.32 times the cation's usual distance to its three nearest anions, and their means are over the cations. The mean bond length averages each kind of bond's median. The formation energy is from the elements' crystals and molecules, whose runs had their own cutoff and k-meshes, with no correction. The electrons' responses are plain r²SCAN's. The spectrum is of independent electrons on a finer mesh, with the empty bands raised by HSE06's shift. Tauc's line is fitted where α is 30,000 to 200,000 per cm, and no gap is given where it ends well below the cells' lowest transitions. The index is at 633 nm, from ε∞ in a finite field, with that spectrum's dispersion.", "check_against_measurements": {"summary": "Against measurements on dense films and bulk glasses of oxides and oxynitrides, this method's mean error, and its root-mean-square error in a change, were: density 1% low and 5% (45 cases); Young's modulus 18% low and 21% (29 cases); index 1% high and 3% (34 cases); dielectric constant κ 3% low and 37% (76 cases); Tauc gap 13% low and 23% (31 cases, and 1 with no value). Over amorphous materials of all sorts, they were 1% high and 2% for 50 bond lengths, and 1% high and 13% for 53 coordination numbers. No formation energy or thermal conductivity was compared.", "properties": {"density": {"bar": "met", "least_change_taken_as_resolved": "12%"}, "Young's modulus": {"bar": "missed, with an error in a change of 21% (23% among films), against a bar of 11% and 64% for predicting no change", "least_change_taken_as_resolved": "26%"}, "refractive index": {"bar": "missed, with an error in a change of 4.1% among films, against a bar of 3.5% and 19% for predicting no change", "least_change_taken_as_resolved": "7%"}, "dielectric constant κ": {"bar": "missed, with an error in a change of 37% (45% among films), against a bar of 15% and 90% for predicting no change", "least_change_taken_as_resolved": "57%"}, "Tauc gap": {"bar": "missed, with an error in a change of 23%, against a bar of 9% and 39% for predicting no change", "least_change_taken_as_resolved": "26%"}, "mean bond length": {"bar": "missed, with an error in a change of 2.7% among films, against a bar of 2% and 22% for predicting no change", "least_change_taken_as_resolved": "4%"}, "mean coordination number": {"bar": "missed, with an error in a change of 13% (15% among films), against a bar of 10% and 69% for predicting no change", "least_change_taken_as_resolved": "17%"}}}, "atoms_in_the_cell": {"Hf": 29, "N": 18, "O": 45, "Si": 7}, "density_g_per_cm3": 8.261, "youngs_modulus_gpa": 139.456, "mean_coordination": 5.694, "mean_bond_length_angstrom": 2.067, "formation_energy_ev_per_atom": -2.957, "static_dielectric_constant": 17.913, "refractive_index": 2.166, "tauc_gap_ev": 3.664, "bulk_modulus_gpa": 136.272, "shear_modulus_gpa": 52.449, "electronic_dielectric_constant": 4.493, "hse06_gap_between_levels_at_gamma_ev": 3.863, "failures": [], "structure_from_the_learned_potential": {"cubic_cell_side_angstrom": 10.921, "positions_angstrom": {"Hf": [[5.275, 2.371, 3.446], [1.258, 1.081, 2.447], [6.596, 8.43, 7.802], [6.263, 10.691, 5.557], [5.182, 6.012, 9.024], [0.254, 6.256, 3.245], [1.02, 9.485, 5.147], [5.639, 2.4, 8.372], [2.748, 3.677, 8.663], [0.073, 3.464, 5.813], [7.522, 2.475, 0.714], [10.271, 2.121, 9.085], [4.055, 10.212, 3.03], [10.797, 3.981, 0.899], [4.805, 1.126, 0.393], [8.164, 4.416, 3.777], [5.315, 4.609, 0.791], [2.978, 1.445, 5.51], [3.646, 10.831, 8.227], [10.372, 9.059, 1.81], [8.072, 2.503, 6.108], [7.135, 10.19, 1.672], [1.823, 6.494, 10.625], [7.279, 8.037, 4.023], [2.786, 4.343, 2.641], [1.312, 6.393, 6.871], [8.122, 6.167, 1.179], [5.06, 7.961, 0.606], [3.987, 6.935, 3.728]], "N": [[9.536, 5.533, 10.786], [0.732, 6.418, 8.834], [5.973, 2.876, 10.451], [6.279, 6.156, 10.763], [3.704, 1.81, 7.44], [7.174, 4.277, 1.832], [3.384, 5.286, 10.0], [4.718, 0.732, 4.566], [5.243, 9.997, 0.876], [6.78, 6.403, 7.71], [6.393, 1.276, 2.016], [2.419, 10.609, 9.986], [8.679, 9.535, 3.162], [2.425, 10.171, 6.625], [4.28, 5.753, 2.099], [1.276, 5.513, 1.459], [9.783, 2.557, 7.212], [4.984, 9.576, 6.961]], "O": [[9.319, 5.317, 8.049], [3.334, 0.786, 1.841], [6.043, 9.714, 3.62], [1.66, 4.278, 7.053], [3.146, 7.349, 6.866], [3.197, 2.279, 10.298], [3.5, 3.12, 4.258], [8.225, 6.377, 3.518], [4.256, 3.097, 1.76], [10.265, 0.577, 2.86], [5.203, 0.588, 9.339], [8.042, 0.709, 4.816], [9.816, 4.67, 2.519], [7.37, 8.936, 5.892], [9.814, 0.208, 9.354], [2.992, 8.169, 10.906], [10.308, 10.503, 5.259], [4.633, 4.166, 8.058], [1.154, 2.055, 5.06], [2.292, 5.838, 4.019], [0.799, 1.633, 0.391], [1.32, 10.098, 1.477], [8.145, 4.779, 5.839], [3.408, 8.75, 4.697], [5.706, 6.954, 4.602], [0.068, 5.425, 5.174], [6.662, 1.227, 6.958], [0.562, 8.385, 10.901], [9.414, 2.998, 4.548], [7.254, 3.622, 7.803], [2.179, 10.899, 3.933], [0.619, 8.287, 3.447], [9.862, 7.203, 1.884], [3.891, 8.334, 2.32], [1.316, 1.827, 8.759], [7.817, 9.438, 8.935], [5.118, 8.029, 9.281], [7.619, 0.48, 10.817], [1.162, 3.077, 2.416], [6.679, 3.17, 4.553], [0.355, 4.014, 9.661], [6.866, 7.944, 1.78], [0.432, 7.961, 6.192], [8.871, 9.458, 0.435], [9.352, 2.701, 10.865]], "Si": [[1.85, 9.378, 0.077], [10.327, 5.449, 9.315], [7.828, 5.145, 7.388], [1.905, 1.277, 10.196], [3.546, 8.868, 6.336], [8.586, 10.348, 10.004], [9.287, 10.839, 4.057]]}}, "structure_relaxed_by_dft": {"cubic_cell_side_angstrom": 10.845, "positions_angstrom": {"Hf": [[5.079, 2.35, 3.424], [1.316, 1.126, 2.6], [6.612, 8.414, 7.803], [6.245, 10.617, 5.53], [4.85, 6.134, 8.781], [10.705, 6.308, 3.136], [1.049, 9.259, 5.128], [5.473, 2.444, 8.314], [2.506, 3.683, 8.643], [0.045, 3.263, 5.449], [7.346, 2.63, 0.737], [10.074, 2.228, 8.903], [4.068, 10.067, 3.055], [10.686, 3.954, 0.922], [4.687, 1.133, 0.396], [7.842, 4.695, 3.747], [4.94, 4.652, 0.661], [2.902, 1.302, 5.524], [3.614, 10.707, 8.24], [10.283, 9.113, 1.772], [7.905, 2.6, 6.003], [7.066, 10.21, 1.684], [1.704, 6.455, 10.598], [7.561, 7.976, 3.989], [2.617, 4.449, 2.955], [1.8, 5.993, 6.412], [7.969, 6.151, 0.8], [5.034, 7.94, 0.588], [4.413, 6.802, 3.744]], "N": [[9.696, 5.672, 10.549], [1.091, 6.088, 8.556], [5.751, 2.895, 10.412], [6.079, 6.171, 10.57], [3.577, 1.736, 7.435], [6.977, 4.461, 1.725], [3.351, 5.255, 10.06], [4.66, 0.677, 4.598], [5.188, 9.971, 0.913], [6.658, 6.378, 7.714], [6.279, 1.335, 2.017], [2.431, 10.593, 10.024], [8.628, 9.535, 3.13], [2.432, 9.902, 6.656], [4.038, 5.739, 2.12], [1.165, 5.538, 1.587], [9.701, 2.526, 6.961], [5.042, 9.546, 6.949]], "O": [[9.292, 5.294, 7.911], [3.344, 0.845, 1.988], [6.058, 9.569, 3.64], [1.557, 3.938, 6.828], [3.496, 7.163, 7.063], [3.055, 2.334, 10.244], [3.284, 2.947, 4.349], [8.895, 6.482, 4.16], [4.021, 3.213, 1.883], [10.252, 0.498, 2.884], [5.157, 0.616, 9.282], [8.042, 0.746, 4.818], [9.449, 4.752, 2.298], [7.342, 8.789, 5.846], [9.737, 0.331, 9.278], [2.952, 8.093, 0.043], [10.215, 10.215, 5.304], [4.395, 4.207, 7.939], [1.016, 1.697, 4.799], [3.057, 5.678, 4.664], [0.75, 1.669, 0.533], [1.344, 10.05, 1.52], [7.893, 4.736, 5.863], [3.641, 8.489, 4.776], [6.317, 6.33, 4.064], [0.609, 5.096, 4.65], [6.527, 1.31, 6.876], [0.542, 8.364, 10.79], [9.169, 3.191, 4.374], [7.193, 3.604, 7.898], [2.209, 10.58, 3.96], [0.525, 8.236, 3.346], [9.49, 7.301, 1.769], [3.974, 8.222, 2.366], [1.178, 1.756, 8.724], [7.816, 9.451, 8.889], [5.055, 8.156, 9.224], [7.497, 0.621, 10.729], [1.028, 3.127, 2.523], [6.485, 3.241, 4.446], [0.389, 3.916, 9.581], [6.859, 7.861, 1.729], [0.745, 7.513, 5.94], [8.798, 9.565, 0.453], [9.166, 2.838, 10.723]], "Si": [[1.855, 9.331, 0.131], [10.433, 5.426, 9.063], [7.724, 5.127, 7.419], [1.771, 1.297, 10.185], [3.654, 8.702, 6.398], [8.5, 10.435, 9.948], [9.272, 10.755, 4.104]]}}, "run_times": ["melt and quench on the learned potential PET-MAD-S 1.6 (with VASP's single points, to correct its pressure), 6 runs (99 to 102 atoms): 6,399 to 8,594 s each on 4 vCPUs (AMD EPYC).", "r²SCAN+rVV10 relaxation in VASP, 6 runs (99 to 102 atoms): 235 to 1,414 s each on 16 vCPUs (AMD EPYC, Intel Xeon).", "r²SCAN response to a field in VASP, 4 runs (99 to 102 atoms): 878 to 2,266 s each on 16 vCPUs (AMD EPYC, Intel Xeon).", "r²SCAN+rVV10 force constants in VASP, 4 runs (99 to 102 atoms): 305 to 805 s each on 16 vCPUs (AMD EPYC, Intel Xeon).", "r²SCAN+rVV10 elastic constants in VASP, 6 runs (99 to 102 atoms): 948 to 1,490 s each on 16 vCPUs (AMD EPYC, Intel Xeon).", "HSE06 levels in VASP, 4 runs (99 to 102 atoms): 159 to 312 s each on 16 vCPUs (AMD EPYC, Intel Xeon).", "r²SCAN optical spectrum in VASP, 4 runs (99 to 102 atoms): 412 to 781 s each on 16 vCPUs (AMD EPYC, Intel Xeon)."]}